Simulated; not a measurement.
{"subject": "A step of wet etching: the Si–C bond of SiF₃–CH₃, attacked in water by OH⁻, with 6 further water molecules", "context": "The cluster is a free molecule that stands for one site of a low-k organosilicate, with no lattice to hold it. The etchant is met in TMAH, KOH and ammonia baths. Clusters and etchants are crossed systematically, so this needn't be a workable etch, and one step's rate isn't a film's etch rate.", "cluster_smiles": "F[Si:1](F)(F)[CH3:2]", "etchant_smiles": "[OH-:3]", "numbered_atoms": "1 is the centre, 2 leaves it, and 3 or an atom like it attacks. Protons on N, O, S and halogens are free to move, so the names are of the starting forms.", "total_charge": -1, "method": {"search": "A learned potential (OrbMol-v2), with a correction for the solvent that we fitted to DFT, searched at random for the complexes, intermediates and saddles, with protons passing directly or by way of the other molecules. It kept only paths on which the named etchant breaks the named bond, though a water may bind the centre too, and which leave the cluster's other bonds whole. So an attack by another of the molecules, on another bond or on a capping group may be faster. Most of that search ran on a quicker network that we taught to copy the potential, which then refined the lowest. All structures are closed shells, so no path by way of radicals, or of the solid's own electrons and holes, was searched.", "structures_and_vibrations": "B3LYP-D4 in PySCF, in a C-PCM continuum of water with SMD's radii (but at least 2 Å for metals), then converged the lowest candidates, followed each saddle downhill to both its ends by relaxations in short steps, and gave the vibrations, by differences of its forces. Its basis is def2-SVP on H to F, and def2-TZVP on heavier atoms without the main groups' f functions, with diffuse functions on N, chalcogens and halogens. Every structure, vibration and energy here is from DFT or beyond. ", "energies": "Final energies are single points by PySCF, in the def2-TZVPD basis with density fitting, in SMD's continuum of water at 25 °C, with SMD18's radii for Br and I and at least 2 Å for each metal. Elements past Kr have def2's scalar-relativistic core potentials, and there is no other relativity, no spin–orbit coupling and no counterpoise correction. The second continuum is C-PCM, with 1.2 times the van der Waals radii (1.32 Å for H, and at least 2.4 Å for metals) and no surface tensions. The values in a vacuum are on the same structures. There most ions with two or more negative charges don't bind their last electrons, which only the basis holds in. CCSD(T) is a composite estimate of its basis limit in a vacuum, with ωB97M-V's solvation energy added: Hartree–Fock in quadruple zeta, MP2's correlation extrapolated from triple and quadruple zeta (both by PySCF), and Psi4's DLPNO-CCSD(T) less its local MP2 in triple zeta, with its normal cut-offs, but for a tight one on pairs and looser ones on triples. The bases are jun-cc-pV(n+d)Z for H, B to F and Al to Cl, cc-pwCVnZ for the d block, and aug-cc-pwCVnZ less its highest diffuse shell for the heavier p block, with core potentials from Cu on. The d block's outer cores and the heavier p block's d shells are correlated, and other cores are frozen. On 14 small reactions of ours, the local approximation was 0.014 eV (0.6% of their mean size) from canonical CCSD(T) on average, and at most 0.04 eV (3%), and bound every complex a little too weakly. ωB97M-V was repeated in def2-QZVPPD, as a check of the basis. Psi4 repeated ωB97M-V as a second code, with PCMSolver's IEF-PCM on the same spheres, in the median of five tilings. It began from PySCF's orbitals in a small basis, and took from PySCF SMD's surface tensions and any core potentials' integrals.", "charges_and_bond_orders": "Charges, Wiberg's bond orders (both in intrinsic atomic orbitals) and frontier levels are ωB97M-V's in SMD. Atoms are numbered by their lines in that point's own structure, and angles are in degrees.", "free_energies": "A free energy adds to each method's energy the zero-point and thermal terms of a rigid rotor and harmonic oscillator, with Grimme's free-rotor entropy for soft modes, at 1 mol/L. Each state is the lowest arrangement that was found for it, with no symmetry number or entropy of conformers, so values are for one bond. Changes of conformer and of hydrogen bonds, the moves of protons away from an intermediate's centre or within the reactants' and products' complexes, and a metal's uptake of water are all taken to be fast.", "barriers_and_rates": "The barrier is the largest rise in free energy along the path, from the separate reactants, their complex, or any intermediate that is reached before that rise's top. B3LYP-D4, with estimated thermal terms, judges which minima off the path are so reached. But where such a minimum seemed deep enough to raise the barrier, and its way in lay within about 30 kJ/mol of that top, ωB97M-V at 25 °C settles it for all methods. Every method's barrier is along the path that is lowest by ωB97M-V, which needn't be its own lowest. Rates are Eyring's, with no tunnelling or recrossing. The continuum is that of pure water at 25 °C at every temperature, which is a rough stand-in for a hot or concentrated bath, and its own entropy is counted in the energy. Bringing molecules together costs a gas's entropy here, so a barrier from the separate reactants probably grows too fast with temperature, by roughly 15 kJ/mol in 100 K, and these rates give no reliable activation energy."}, "known_errors": "These calculations missed their check against measurements, in every method. On 31 measured rates of molecules in water, ωB97M-V's barriers are 13 kJ/mol (17%) off on average, which is over a hundredfold in rate. It orders 49 of 53 clearly different pairs of molecules' rates rightly, but its differences are about as far off as the measured ones are large. Against 19 etch rates of Si, Ge and their compounds, each taken as one site's barrier, it's 27 kJ/mol (30%) off, and orders only 16 of 21 clear pairs rightly, so it doesn't predict selectivities. Its 22 activation energies are 30 kJ/mol (51%) too low on average. No molecule tested an oxidation, fluoride's attack on Si, or any bond of Si or Ge but Si–O, and nothing tested HfO₂, ZrO₂, a low-k film or any III–V compound but AlN. Water's own path also runs in such a bath, so a barrier above water's doesn't mean that this etchant slows the step. In our own tests, three new searches in place of the one, with an earlier and less thorough way of following them up, moved 102 barriers by 4 kJ/mol (6%) on average, 13 of them by over 10, and by at most 26. Converging and vibrating the structures again in a triple-zeta basis on every atom moved 21 smaller cases' barriers by 1.2 kJ/mol (1.4%) on average, and by at most 4. The forces leave out the grid's response. Adding it, on a finer grid, moved 34 structures' free energies by 0.3 kJ/mol on average (0.4% of a typical barrier), and by at most 3.", "separate_reactants": {"about": "The zero of every level is the cluster alone at 1 mol/L, and the etchant together with its waters at 1 mol/L, each in the continuum. The etchant's waters are arranged as in a further search, for forms with fewer hydrogen bonds, whose softer vibrations lower the free energy. ", "cluster": {"centre": "Si2", "centre's_charge": 2.04, "centre's_neighbours": [{"atoms": "Si2–C1", "group": "CH₃, which leaves", "length_ang": 1.815, "bond_order": 0.85, "charge": -0.97}, {"atoms": "Si2–F3", "group": "F", "length_ang": 1.599, "bond_order": 0.65, "charge": -0.57, "hydrogen_bonds_accepted": 0, "angle_from_the_leaving_atom": 113}, {"atoms": "Si2–F4", "group": "F", "length_ang": 1.599, "bond_order": 0.65, "charge": -0.57, "hydrogen_bonds_accepted": 0, "angle_from_the_leaving_atom": 113}, {"atoms": "Si2–F5", "group": "F", "length_ang": 1.599, "bond_order": 0.65, "charge": -0.57, "hydrogen_bonds_accepted": 0, "angle_from_the_leaving_atom": 113}], "highest_filled_eV": -12.514, "lowest_empty_eV": 0.85}, "etchant_with_its_waters": {"molecules": "OH⁻ + 6 H₂O", "highest_filled_eV": -10.06}}, "mechanism": "associative: the centre takes a new group, and the bond breaks afterwards", "lowest_path_found": [{"point": "the reactants' complex", "molecules": "SiCH₃F₃ + OH⁻ + 6 H₂O", "free_energy_at_25_C_kJ_per_mol": {"ωB97M-V": 35.0, "PBE0-D3(BJ)": 33.1, "r²SCAN-D4": 30.8, "LC-ωPBE-D3(BJ)": 37.6, "ωB97M-V in C-PCM": 34.5}, "energy_without_thermal_terms_by_ωB97M-V_kJ_per_mol": -24.5, "centre": "Si2", "centre's_charge": 2.02, "centre's_neighbours": [{"atoms": "Si2–C5", "group": "CH₃, which leaves", "length_ang": 1.815, "bond_order": 0.85, "charge": -0.96}, {"atoms": "Si2–F1", "group": "F", "length_ang": 1.598, "bond_order": 0.65, "charge": -0.57, "hydrogen_bonds_accepted": 0, "angle_from_the_leaving_atom": 115}, {"atoms": "Si2–F3", "group": "F", "length_ang": 1.599, "bond_order": 0.65, "charge": -0.57, "hydrogen_bonds_accepted": 0, "angle_from_the_leaving_atom": 115}, {"atoms": "Si2–F4", "group": "F", "length_ang": 1.605, "bond_order": 0.65, "charge": -0.58, "hydrogen_bonds_accepted": 0, "angle_from_the_leaving_atom": 111}]}, {"point": "saddle 1", "what": "Between the two ends of its descents, Si2–O6 forms and H18 moves from O6 to O9.", "unstable_mode_per_cm": "39i", "that_mode_mostly_changes": ["Si2–O6"], "free_energy_at_25_C_kJ_per_mol": {"ωB97M-V": 43.8, "PBE0-D3(BJ)": 44.6, "r²SCAN-D4": 40.7, "LC-ωPBE-D3(BJ)": 48.3, "ωB97M-V in C-PCM": 42.2}, "energy_without_thermal_terms_by_ωB97M-V_kJ_per_mol": -18.3, "centre": "Si2", "centre's_charge": 2.01, "centre's_neighbours": [{"atoms": "Si2–C5", "group": "CH₃, which leaves", "length_ang": 1.815, "bond_order": 0.85, "charge": -0.96}, {"atoms": "Si2–F1", "group": "F", "length_ang": 1.605, "bond_order": 0.65, "charge": -0.58, "hydrogen_bonds_accepted": 0, "angle_from_the_leaving_atom": 111}, {"atoms": "Si2–F3", "group": "F", "length_ang": 1.601, "bond_order": 0.65, "charge": -0.56, "hydrogen_bonds_accepted": 1, "angle_from_the_leaving_atom": 115}, {"atoms": "Si2–F4", "group": "F", "length_ang": 1.598, "bond_order": 0.66, "charge": -0.57, "hydrogen_bonds_accepted": 0, "angle_from_the_leaving_atom": 116}, {"atoms": "Si2–O6", "group": "OH₂", "length_ang": 3.223, "bond_order": 0.03, "charge": -0.82, "hydrogen_bonds_accepted": 1, "angle_from_the_leaving_atom": 79}]}, {"point": "intermediate 1", "what": "an adduct", "molecules": "SiCH₄OF₃⁻ + 6 H₂O", "free_energy_at_25_C_kJ_per_mol": {"ωB97M-V": -42.0, "PBE0-D3(BJ)": -33.6, "r²SCAN-D4": -37.7, "LC-ωPBE-D3(BJ)": -33.0, "ωB97M-V in C-PCM": -47.1}, "energy_without_thermal_terms_by_ωB97M-V_kJ_per_mol": -126.9, "centre": "Si2", "centre's_charge": 1.89, "centre's_neighbours": [{"atoms": "Si2–C5", "group": "CH₃, which leaves", "length_ang": 1.868, "bond_order": 0.78, "charge": -0.93}, {"atoms": "Si2–F1", "group": "F", "length_ang": 1.717, "bond_order": 0.49, "charge": -0.67, "hydrogen_bonds_accepted": 0, "angle_from_the_leaving_atom": 94}, {"atoms": "Si2–F3", "group": "F", "length_ang": 1.671, "bond_order": 0.56, "charge": -0.59, "hydrogen_bonds_accepted": 1, "angle_from_the_leaving_atom": 119}, {"atoms": "Si2–F4", "group": "F", "length_ang": 1.774, "bond_order": 0.44, "charge": -0.63, "hydrogen_bonds_accepted": 1, "angle_from_the_leaving_atom": 91}, {"atoms": "Si2–O10", "group": "OH", "length_ang": 1.671, "bond_order": 0.72, "charge": -0.9, "hydrogen_bonds_accepted": 1, "angle_from_the_leaving_atom": 124}]}, {"point": "saddle 2", "what": "Between the two ends of its descents, Si2–O8 forms, Si2–C5 breaks and H19 moves from O8 to C5.", "unstable_mode_per_cm": "1486i", "that_mode_mostly_changes": ["C5–H19", "O8–H19"], "free_energy_at_25_C_kJ_per_mol": {"ωB97M-V": 96.9, "PBE0-D3(BJ)": 101.4, "r²SCAN-D4": 87.5, "LC-ωPBE-D3(BJ)": 102.8, "ωB97M-V in C-PCM": 93.1}, "energy_without_thermal_terms_by_ωB97M-V_kJ_per_mol": 20.6, "centre": "Si2", "centre's_charge": 1.93, "centre's_neighbours": [{"atoms": "Si2–C5", "group": "CH₃, which leaves", "length_ang": 2.179, "bond_order": 0.37, "charge": -0.91}, {"atoms": "Si2–F1", "group": "F", "length_ang": 1.711, "bond_order": 0.48, "charge": -0.62, "hydrogen_bonds_accepted": 1, "angle_from_the_leaving_atom": 88}, {"atoms": "Si2–F3", "group": "F", "length_ang": 1.68, "bond_order": 0.54, "charge": -0.63, "hydrogen_bonds_accepted": 0, "angle_from_the_leaving_atom": 88}, {"atoms": "Si2–F4", "group": "F", "length_ang": 1.696, "bond_order": 0.51, "charge": -0.65, "hydrogen_bonds_accepted": 0, "angle_from_the_leaving_atom": 89}, {"atoms": "Si2–O6", "group": "OH", "length_ang": 1.72, "bond_order": 0.62, "charge": -0.89, "hydrogen_bonds_accepted": 1, "angle_from_the_leaving_atom": 174}, {"atoms": "Si2–O8", "group": "OH₂", "length_ang": 1.873, "bond_order": 0.4, "charge": -0.8, "hydrogen_bonds_accepted": 1, "angle_from_the_leaving_atom": 78}], "other_changing_bonds": [{"atoms": "C5–H19", "length_ang": 1.415, "bond_order": 0.35}, {"atoms": "O8–H19", "length_ang": 1.215, "bond_order": 0.4}]}, {"point": "the products' complex", "molecules": "SiH₂O₂F₃⁻ + CH₄ + 5 H₂O", "free_energy_at_25_C_kJ_per_mol": {"ωB97M-V": -143.5, "PBE0-D3(BJ)": -128.1, "r²SCAN-D4": -141.4, "LC-ωPBE-D3(BJ)": -133.7, "ωB97M-V in C-PCM": -150.4}, "energy_without_thermal_terms_by_ωB97M-V_kJ_per_mol": -219.1, "centre": "Si2", "centre's_charge": 1.99, "centre's_neighbours": [{"atoms": "Si2–C5", "group": "CH₄, which leaves", "length_ang": 4.114, "bond_order": 0, "charge": -0.67}, {"atoms": "Si2–F1", "group": "F", "length_ang": 1.724, "bond_order": 0.47, "charge": -0.62, "hydrogen_bonds_accepted": 1}, {"atoms": "Si2–F3", "group": "F", "length_ang": 1.643, "bond_order": 0.59, "charge": -0.61, "hydrogen_bonds_accepted": 0}, {"atoms": "Si2–F4", "group": "F", "length_ang": 1.705, "bond_order": 0.51, "charge": -0.66, "hydrogen_bonds_accepted": 0}, {"atoms": "Si2–O6", "group": "OH", "length_ang": 1.678, "bond_order": 0.68, "charge": -0.89, "hydrogen_bonds_accepted": 1}, {"atoms": "Si2–O8", "group": "OH", "length_ang": 1.659, "bond_order": 0.71, "charge": -0.9, "hydrogen_bonds_accepted": 1}]}], "barrier": {"at_25_C_kJ_per_mol": {"ωB97M-V": 138.9, "PBE0-D3(BJ)": 135.0, "r²SCAN-D4": 125.2, "LC-ωPBE-D3(BJ)": 135.8, "ωB97M-V in C-PCM": 140.1}, "range_over_the_methods_kJ_per_mol": 14.9, "that_range_as_percent_of_ωB97M-V's_barrier": 11, "by_ωB97M-V_it_runs": "from intermediate 1 to saddle 2", "its_parts_by_ωB97M-V_kJ_per_mol": {"energy_in_a_vacuum": 145.9, "the_continuum": 1.6, "zero_point_energy": -12.5, "thermal_enthalpy": -2.6, "minus_T_times_entropy": 6.6}, "the_same_rise_by_the_structures'_B3LYP-D4_kJ_per_mol": 157.8, "the_same_rise_in_repeats_kJ_per_mol": {"ωB97M-V/def2-QZVPPD": 141.2, "ωB97M-V by Psi4": 138.6}}, "rates": [{"celsius": 25, "barrier_by_ωB97M-V_kJ_per_mol": 138.9, "log10_of_the_rate_per_second_with_1_mol_per_L_of_etchant": {"ωB97M-V": -11.5, "PBE0-D3(BJ)": -10.9, "r²SCAN-D4": -9.1, "LC-ωPBE-D3(BJ)": -11.0, "ωB97M-V in C-PCM": -11.8}, "log10_of_the_dilute_rate_constant_from_the_separate_reactants_by_ωB97M-V_L_per_mol_s": -4.2}, {"celsius": 80, "barrier_by_ωB97M-V_kJ_per_mol": 139.7, "log10_of_the_rate_per_second_with_1_mol_per_L_of_etchant": {"ωB97M-V": -7.8, "PBE0-D3(BJ)": -7.2, "r²SCAN-D4": -5.8, "LC-ωPBE-D3(BJ)": -7.3, "ωB97M-V in C-PCM": -8.0}}], "another_path": {"mechanism": "associative: the centre takes a new group, and the bond breaks afterwards", "points": ["the reactants' complex", "saddle 1", "intermediate 1", {"point": "saddle 3", "what": "Between the two ends of its descents, Si2–O9 forms.", "unstable_mode_per_cm": "86i", "that_mode_mostly_changes": ["Si2–O9"], "free_energy_at_25_C_kJ_per_mol": {"ωB97M-V": 2.4, "PBE0-D3(BJ)": 17.3, "r²SCAN-D4": 10.7, "LC-ωPBE-D3(BJ)": 12.3, "ωB97M-V in C-PCM": -3.4}, "energy_without_thermal_terms_by_ωB97M-V_kJ_per_mol": -78.4, "centre": "Si2", "centre's_charge": 1.86, "centre's_neighbours": [{"atoms": "Si2–C5", "group": "CH₃, which leaves", "length_ang": 1.898, "bond_order": 0.75, "charge": -0.9}, {"atoms": "Si2–F1", "group": "F", "length_ang": 1.728, "bond_order": 0.48, "charge": -0.66, "hydrogen_bonds_accepted": 0, "angle_from_the_leaving_atom": 93}, {"atoms": "Si2–F3", "group": "F", "length_ang": 1.746, "bond_order": 0.45, "charge": -0.63, "hydrogen_bonds_accepted": 1, "angle_from_the_leaving_atom": 91}, {"atoms": "Si2–F4", "group": "F", "length_ang": 1.687, "bond_order": 0.53, "charge": -0.65, "hydrogen_bonds_accepted": 0, "angle_from_the_leaving_atom": 100}, {"atoms": "Si2–O9", "group": "OH₂", "length_ang": 2.335, "bond_order": 0.2, "charge": -0.77, "hydrogen_bonds_accepted": 0, "angle_from_the_leaving_atom": 81}, {"atoms": "Si2–O10", "group": "OH", "length_ang": 1.731, "bond_order": 0.62, "charge": -0.88, "hydrogen_bonds_accepted": 1, "angle_from_the_leaving_atom": 162}]}, {"point": "intermediate 2", "what": "an adduct", "molecules": "SiCH₆O₂F₃⁻ + 5 H₂O", "free_energy_at_25_C_kJ_per_mol": {"ωB97M-V": 2.0, "PBE0-D3(BJ)": 16.3, "r²SCAN-D4": 8.6, "LC-ωPBE-D3(BJ)": 10.2, "ωB97M-V in C-PCM": -3.6}, "energy_without_thermal_terms_by_ωB97M-V_kJ_per_mol": -80.9, "centre": "Si2", "centre's_charge": 1.84, "centre's_neighbours": [{"atoms": "Si2–C5", "group": "CH₃, which leaves", "length_ang": 1.91, "bond_order": 0.73, "charge": -0.91}, {"atoms": "Si2–F1", "group": "F", "length_ang": 1.733, "bond_order": 0.48, "charge": -0.67, "hydrogen_bonds_accepted": 0, "angle_from_the_leaving_atom": 93}, {"atoms": "Si2–F3", "group": "F", "length_ang": 1.752, "bond_order": 0.45, "charge": -0.63, "hydrogen_bonds_accepted": 1, "angle_from_the_leaving_atom": 92}, {"atoms": "Si2–F4", "group": "F", "length_ang": 1.712, "bond_order": 0.5, "charge": -0.66, "hydrogen_bonds_accepted": 0, "angle_from_the_leaving_atom": 97}, {"atoms": "Si2–O9", "group": "OH₂", "length_ang": 2.044, "bond_order": 0.32, "charge": -0.73, "hydrogen_bonds_accepted": 0, "angle_from_the_leaving_atom": 86}, {"atoms": "Si2–O10", "group": "OH", "length_ang": 1.756, "bond_order": 0.58, "charge": -0.88, "hydrogen_bonds_accepted": 1, "angle_from_the_leaving_atom": 170}], "imaginary_modes_counted_as_real_per_cm": ["37i"]}, {"point": "saddle 4", "what": "Between the two ends of its descents, Si2–C5 breaks and H23 moves from O10 to C5.", "unstable_mode_per_cm": "1496i", "that_mode_mostly_changes": ["C5–H23", "O10–H23"], "free_energy_at_25_C_kJ_per_mol": {"ωB97M-V": 103.0, "PBE0-D3(BJ)": 106.2, "r²SCAN-D4": 92.9, "LC-ωPBE-D3(BJ)": 106.6, "ωB97M-V in C-PCM": 96.3}, "energy_without_thermal_terms_by_ωB97M-V_kJ_per_mol": 28.2, "centre": "Si2", "centre's_charge": 1.93, "centre's_neighbours": [{"atoms": "Si2–C5", "group": "CH₃, which leaves", "length_ang": 2.166, "bond_order": 0.38, "charge": -0.91}, {"atoms": "Si2–F1", "group": "F", "length_ang": 1.681, "bond_order": 0.54, "charge": -0.63, "hydrogen_bonds_accepted": 0, "angle_from_the_leaving_atom": 91}, {"atoms": "Si2–F3", "group": "F", "length_ang": 1.698, "bond_order": 0.51, "charge": -0.65, "hydrogen_bonds_accepted": 0, "angle_from_the_leaving_atom": 88}, {"atoms": "Si2–F4", "group": "F", "length_ang": 1.704, "bond_order": 0.5, "charge": -0.65, "hydrogen_bonds_accepted": 0, "angle_from_the_leaving_atom": 87}, {"atoms": "Si2–O6", "group": "OH", "length_ang": 1.739, "bond_order": 0.59, "charge": -0.85, "hydrogen_bonds_accepted": 2, "angle_from_the_leaving_atom": 173}, {"atoms": "Si2–O10", "group": "OH₂", "length_ang": 1.855, "bond_order": 0.41, "charge": -0.79, "hydrogen_bonds_accepted": 1, "angle_from_the_leaving_atom": 79}], "other_changing_bonds": [{"atoms": "C5–H23", "length_ang": 1.426, "bond_order": 0.35}, {"atoms": "O10–H23", "length_ang": 1.217, "bond_order": 0.4}]}, "the products' complex"], "barrier_at_25_C_kJ_per_mol": {"ωB97M-V": 145.0, "PBE0-D3(BJ)": 139.8, "r²SCAN-D4": 130.6, "LC-ωPBE-D3(BJ)": 139.6, "ωB97M-V in C-PCM": 143.3}}, "net_reaction": {"about": "That bond's reaction with the neutral reagent, between separate molecules in the continuum with no explicit water, each at 1 mol/L but for water, which is pure. Against eight measured equilibria, ωB97M-V's net reactions are 28 kJ/mol (109%) too favourable for the four in which HF replaces a borate's OH, and 6 (47%) off on average for the rest.", "smiles": "C[Si](F)(F)F + O >> C + O[Si](F)(F)F", "free_energy_at_25_C_kJ_per_mol": {"ωB97M-V": -81.3, "PBE0-D3(BJ)": -76.2, "r²SCAN-D4": -86.6, "LC-ωPBE-D3(BJ)": -76.2, "CCSD(T)": -84.9, "ωB97M-V in C-PCM": -90.8}, "energy_without_thermal_terms_by_ωB97M-V_kJ_per_mol": -70.7}, "starts_in_the_search": 7569, "series": ["Si–CH₃, with OH or F on the centre, in which what changes is the number of F groups on the centre", "SiF₃ bound to an organic group, in which what changes is the group that leaves", "SiF₃ bound to a bridging C, in which what changes is the group that leaves", "SiF₃–CH₃ with each etchant"], "structures_ang": {"the separate cluster": ["C -0.373 -0.771 -0.523", "Si 0.302 0.623 0.422", "F 0.434 0.323 1.987", "F 1.766 1.061 -0.048", "F -0.587 1.948 0.321", "H 0.281 -1.651 -0.417", "H -0.444 -0.506 -1.590", "H -1.378 -1.027 -0.152"], "the reactants' complex": ["F 1.321 1.309 2.721", "Si -0.225 1.712 2.683", "F -0.960 0.810 3.778", "F -0.259 3.187 3.315", "C -0.980 1.679 1.032", "O 0.116 -1.537 1.952", "O 2.233 -0.952 0.236", "O -0.084 1.290 -2.441", "O 1.251 -2.423 -1.879", "O 2.076 1.612 -0.839", "O -2.085 -1.641 0.234", "O -0.963 -1.101 -2.041", "H -0.541 2.476 0.413", "H -0.808 0.712 0.544", "H -2.064 1.853 1.116", "H 0.867 -1.295 1.363", "H 1.936 -1.505 -0.528", "H 2.188 -0.026 -0.099", "H -0.788 1.897 -2.169", "H -0.466 0.348 -2.287", "H 0.349 -1.945 -1.973", "H 1.034 -3.324 -1.595", "H 1.266 1.531 -1.412", "H 1.849 2.286 -0.181", "H -0.666 -1.573 1.355", "H -2.411 -2.551 0.176", "H -1.510 -1.380 -2.789", "H -1.677 -1.446 -0.684"], "saddle 1": ["F -0.661 4.021 1.277", "Si -0.851 2.497 0.811", "F 0.573 1.831 1.118", "F -1.873 1.899 1.883", "C -1.382 2.411 -0.923", "O -1.124 -0.685 0.380", "O 0.681 -1.366 2.446", "O 1.297 -3.225 -1.162", "O 0.402 -0.879 -1.747", "O 2.406 0.496 -0.882", "O -3.782 -0.227 0.420", "O 2.753 -1.767 0.704", "H -2.334 2.953 -1.043", "H -0.622 2.890 -1.560", "H -1.515 1.369 -1.241", "H -0.529 -0.910 1.126", "H 1.480 -1.498 1.870", "H -0.563 -0.747 -0.459", "H 1.848 -3.556 -1.886", "H 0.921 -2.330 -1.491", "H -0.009 -0.689 -2.602", "H 1.600 0.014 -1.287", "H 2.020 1.160 -0.291", "H 2.743 -0.919 0.199", "H -3.884 0.646 0.826", "H -2.804 -0.387 0.423", "H 2.310 -2.396 0.084", "H 0.900 -0.607 3.007"], "intermediate 1": ["F 0.806 3.046 0.341", "Si -0.468 1.962 0.729", "F 0.532 1.296 1.890", "F -1.643 0.721 1.204", "C -1.660 3.310 1.230", "O 1.010 -1.940 -2.296", "O 2.133 0.419 -1.564", "O -1.491 -1.929 1.071", "O 1.083 -2.753 0.394", "O -0.371 1.317 -0.809", "O -1.556 -1.074 -1.616", "O 2.566 -0.511 1.049", "H -1.707 3.358 2.332", "H -1.360 4.302 0.862", "H -2.679 3.089 0.877", "H -1.666 -1.530 -0.756", "H 1.366 -2.336 -3.105", "H 1.265 0.843 -1.366", "H -2.138 -2.371 1.640", "H -1.562 -0.965 1.265", "H 0.173 -2.518 0.684", "H 1.073 -2.609 -0.578", "H 1.506 -1.089 -2.154", "H -0.907 0.514 -1.010", "H -0.713 -1.435 -1.971", "H 2.049 -1.337 0.882", "H 1.922 0.101 1.451", "H 2.437 0.121 -0.676"], "saddle 2": ["F -0.042 0.737 1.724", "Si -0.134 -0.952 1.466", "F 0.305 -1.251 3.059", "F -0.336 -2.607 1.152", "C -2.203 -0.878 2.148", "O 1.447 -0.934 0.789", "O -0.914 1.712 -1.509", "O -1.051 -0.639 -0.137", "O 2.561 0.957 -0.805", "O 0.818 2.899 0.342", "O 1.031 0.427 -3.058", "O -0.142 -2.029 -2.333", "H -2.305 -1.863 2.622", "H -3.167 -0.701 1.626", "H -2.136 -0.090 2.909", "H 1.724 -1.806 0.476", "H -0.367 2.300 -0.947", "H -0.276 1.340 -2.163", "H -1.827 -0.696 0.796", "H -1.007 0.276 -0.532", "H 2.140 1.778 -0.483", "H 2.169 0.258 -0.218", "H 0.835 3.743 0.819", "H 0.531 2.222 0.991", "H 0.685 -0.477 -2.878", "H 1.658 0.599 -2.314", "H 0.509 -2.684 -2.038", "H -0.506 -1.641 -1.502"], "the products' complex": ["F 0.420 0.323 1.663", "Si 0.688 -1.296 1.132", "F 0.257 -1.798 2.636", "F 0.983 -2.919 0.704", "C -3.113 -0.113 2.173", "O 2.282 -0.875 0.822", "O -1.273 1.214 -1.136", "O -0.479 -1.188 -0.042", "O 2.513 1.270 -1.002", "O 0.536 2.714 0.437", "O 0.700 0.565 -3.013", "O 0.123 -2.136 -2.533", "H -3.033 -1.146 1.803", "H -4.149 0.090 2.479", "H -2.441 0.018 3.033", "H 2.818 -1.616 0.502", "H -0.811 1.901 -0.614", "H -0.657 1.044 -1.889", "H -2.820 0.582 1.373", "H -0.819 -0.289 -0.275", "H 1.946 1.936 -0.561", "H 2.501 0.512 -0.376", "H 0.536 3.507 0.994", "H 0.514 1.949 1.051", "H 0.575 -0.408 -2.936", "H 1.402 0.780 -2.355", "H 0.896 -2.717 -2.474", "H -0.096 -1.904 -1.596"], "saddle 3": ["F -2.946 -0.387 1.510", "Si -2.063 0.237 0.162", "F -1.004 0.721 -1.139", "F -3.403 0.175 -0.861", "C -2.190 2.026 0.782", "O 1.595 -1.832 1.356", "O 1.641 2.282 1.186", "O -0.022 -2.209 -2.189", "O -0.231 0.249 1.609", "O -1.476 -1.364 -0.136", "O 2.370 -1.416 -1.248", "O 1.628 1.272 -1.347", "H -3.011 2.540 0.252", "H -1.271 2.601 0.591", "H -2.407 2.081 1.859", "H 1.980 -1.717 0.454", "H 2.329 -1.662 1.966", "H 1.266 3.174 1.140", "H 1.545 -1.780 -1.672", "H -0.140 -3.169 -2.235", "H 0.357 1.033 1.517", "H 0.373 -0.522 1.492", "H -0.598 -1.910 -1.426", "H -1.856 -2.015 0.469", "H 3.116 -1.861 -1.678", "H 2.032 0.376 -1.340", "H 0.663 1.088 -1.316", "H 1.722 1.988 0.243"], "intermediate 2": ["F -2.831 -0.402 1.585", "Si -1.936 0.239 0.247", "F -0.907 0.728 -1.085", "F -3.298 0.158 -0.787", "C -2.200 2.044 0.813", "O 1.527 -1.754 1.366", "O 1.553 2.241 1.192", "O -0.028 -2.169 -2.229", "O -0.296 0.260 1.467", "O -1.421 -1.398 -0.128", "O 2.367 -1.472 -1.225", "O 1.716 1.245 -1.340", "H -3.167 2.429 0.449", "H -1.418 2.723 0.437", "H -2.211 2.130 1.912", "H 1.930 -1.694 0.466", "H 2.243 -1.528 1.979", "H 1.207 3.144 1.128", "H 1.540 -1.805 -1.672", "H -0.166 -3.123 -2.325", "H 0.290 1.058 1.411", "H 0.318 -0.518 1.390", "H -0.596 -1.896 -1.446", "H -1.905 -2.057 0.386", "H 3.105 -1.962 -1.618", "H 2.107 0.344 -1.323", "H 0.749 1.071 -1.306", "H 1.727 1.963 0.256"], "saddle 4": ["F -1.783 1.579 -2.400", "Si -1.265 0.853 -0.976", "F -0.760 2.349 -0.352", "F -1.879 -0.656 -1.477", "C -3.193 1.221 -0.060", "O 0.335 0.452 -1.525", "O 0.880 1.284 2.377", "O -0.644 -2.536 0.825", "O 3.557 -1.388 0.155", "O -0.982 0.149 0.717", "O 2.471 1.107 0.079", "O 1.185 -2.136 -1.130", "H -3.622 0.925 0.921", "H -3.854 0.763 -0.807", "H -3.273 2.316 -0.095", "H 0.495 0.709 -2.444", "H 0.162 0.867 1.840", "H 1.095 0.629 3.058", "H 0.077 -2.503 0.140", "H -0.201 -2.791 1.649", "H 4.346 -1.397 -0.407", "H 3.242 -0.445 0.146", "H -2.123 0.558 0.609", "H -0.938 -0.846 0.777", "H 1.714 0.921 -0.530", "H 2.034 1.222 0.953", "H 0.860 -1.224 -1.333", "H 2.062 -1.982 -0.710"]}, "run_times": ["search by a learned potential (OrbMol-v2) plus a model of solvation (28 atoms): 795 s on 32 vCPUs (Intel Xeon).", "convergence of saddles, with the descents to their ends, by B3LYP-D4 in C-PCM water, in PySCF, 4 runs (28 atoms): 727 to 1,017 s each on 8 vCPUs (AMD EPYC, Intel Xeon).", "relaxation of the lowest candidates by B3LYP-D4 in C-PCM water, in PySCF, 4 runs (28 atoms): 387 to 698 s each on 8 vCPUs (AMD EPYC, Intel Xeon).", "vibrations by B3LYP-D4 in C-PCM water, in PySCF, 9 runs (20 to 28 atoms): 323 to 2,171 s each on 16 vCPUs (AMD EPYC, Intel Xeon).", "search by a learned potential (OrbMol-v2) plus a model of solvation, 4 runs (3 to 8 atoms): 10 to 93 s each on 4 vCPUs (AMD EPYC).", "relaxation of the lowest candidates by B3LYP-D4 in C-PCM water, in PySCF, 5 runs (3 to 20 atoms): 16 to 267 s each on 4 vCPUs (AMD EPYC).", "vibrations by B3LYP-D4 in C-PCM water, in PySCF, 4 runs (3 to 8 atoms): 7 to 71 s each on 4 vCPUs (AMD EPYC).", "search by a learned potential (OrbMol-v2) plus a model of solvation (20 atoms): 803 s on 16 vCPUs (AMD EPYC).", "def2-TZVPD single points in PySCF, in four functionals in SMD water, and in ωB97M-V also in C-PCM and a vacuum, 13 runs (3 to 28 atoms): 18 to 1,420 s each on 4 vCPUs (AMD EPYC).", "ωB97M-V/def2-QZVPPD single point in SMD water, in PySCF, 8 runs (28 atoms): 277 to 441 s each on 16 vCPUs (AMD EPYC).", "ωB97M-V/def2-QZVPPD single point in SMD water, in PySCF (8 atoms): 36 s on 4 vCPUs (AMD EPYC).", "ωB97M-V/def2-QZVPPD single point in SMD water, in PySCF (20 atoms): 186 s on 8 vCPUs (Intel Xeon)."]}